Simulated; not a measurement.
{"formula": "Na2Si3O7", "space_group": "P2_1/c", "property": "electric field gradients and quadrupole couplings", "method": {"name": "r²SCAN", "program": "dft", "known_error": "In our tests on 74 crystals, 83 quadrupole couplings of various elements lay typically 10% from the measured ones, and within 25% four times in five, though small ones can be far off."}, "notes": ["The gradients are for atoms at rest. Vzz is the tensor's principal value of largest size. A coupling is the size of eQVzz/h, for the isotope's tabulated quadrupole moment Q (Stone, IAEA, INDC(NDS)-0833, 2021). A site's number counts its element's sites in the structure's order.", "The remaining notes are on the crystal's structure and ground state.", "The gap in r²SCAN is typically 20 to 30% too narrow, by our tests."], "caution": "The crystal's structure or ground state is in some doubt; see the notes after the results.", "structure": {"cell": {"a": 7.212, "b": 10.582, "c": 9.805, "beta": 120.39}, "sites": [["Na", "4e", 0.2141, 0.198, 0.1194], ["Na", "4e", 0.2497, 0.5632, 0.0726], ["Si", "4e", 0.1638, 0.0675, 0.8145], ["Si", "4e", 0.2793, 0.6047, 0.727], ["Si", "4e", 0.3797, 0.6847, 0.476], ["O", "4e", 0.015, 0.5995, 0.6341], ["O", "4e", 0.1, 0.1057, 0.6415], ["O", "4e", 0.2163, 0.585, 0.3454], ["O", "4e", 0.3274, 0.7053, 0.6177], ["O", "4e", 0.3526, 0.6795, 0.8938], ["O", "4e", 0.3729, 0.1437, 0.953], ["O", "4e", 0.3926, 0.026, 0.2535]], "relaxed_in": "r²SCAN", "starting_structure": "a calculated one from the Materials Project"}, "values": {"sites": {"Na1": {"Vzz_1e21_V_per_m2": -2.62, "asymmetry": 0.52, "Vzz_axis": "at 22° to its shortest bond (to O)", "isotope": "23Na", "quadrupole_coupling_size_MHz": 6.58, "highest_NQR_line_MHz": 3.43}, "Na2": {"Vzz_1e21_V_per_m2": 2.12, "asymmetry": 0.68, "Vzz_axis": "at 87° to its shortest bond (to O)", "isotope": "23Na", "quadrupole_coupling_size_MHz": 5.34, "highest_NQR_line_MHz": 2.87}, "Si1": {"Vzz_1e21_V_per_m2": -4.4, "asymmetry": 0.27}, "Si2": {"Vzz_1e21_V_per_m2": -5.08, "asymmetry": 0.1}, "Si3": {"Vzz_1e21_V_per_m2": 0.41, "asymmetry": 0.3}, "O1": {"Vzz_1e21_V_per_m2": 7.9, "asymmetry": 0.47, "isotope": "17O", "quadrupole_coupling_size_MHz": 4.89, "highest_NQR_line_MHz": 1.41}, "O2": {"Vzz_1e21_V_per_m2": 4.02, "asymmetry": 0.22, "isotope": "17O", "quadrupole_coupling_size_MHz": 2.49, "highest_NQR_line_MHz": 0.739}, "O3": {"Vzz_1e21_V_per_m2": 8.51, "asymmetry": 0.22, "isotope": "17O", "quadrupole_coupling_size_MHz": 5.27, "highest_NQR_line_MHz": 1.57}, "O4": {"Vzz_1e21_V_per_m2": 7.95, "asymmetry": 0.4, "isotope": "17O", "quadrupole_coupling_size_MHz": 4.92, "highest_NQR_line_MHz": 1.43}, "O5": {"Vzz_1e21_V_per_m2": 8.84, "asymmetry": 0.27, "isotope": "17O", "quadrupole_coupling_size_MHz": 5.47, "highest_NQR_line_MHz": 1.62}, "O6": {"Vzz_1e21_V_per_m2": 8.59, "asymmetry": 0.25, "isotope": "17O", "quadrupole_coupling_size_MHz": 5.32, "highest_NQR_line_MHz": 1.58}, "O7": {"Vzz_1e21_V_per_m2": 3.82, "asymmetry": 0.2, "isotope": "17O", "quadrupole_coupling_size_MHz": 2.37, "highest_NQR_line_MHz": 0.704}}}, "ground_state": {"method": "r²SCAN", "program": "dft", "energy_above_hull_meV_per_atom": 18, "magnetic_order": "none"}, "notes_on_the_results": {"notes": ["The remaining notes are on the crystal's structure and ground state.", "Learned potentials relaxed some other structures of this formula and put them higher, and DFT didn't calculate them, so one may still be lower."]}, "run_times": {"this_property": ["r²SCAN single point with electric field gradients (48 atoms, 60 k-points): 19 s on 16 vCPUs (AMD EPYC)."]}}